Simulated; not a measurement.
{"formula": "Ti6TaIn5", "space_group": "Cmmm", "property": "relaxed structure and formation energy", "method": {"name": "r²SCAN", "program": "dft", "known_error": "On alloys and other crystals with few anions or none in our tests, it missed measured formation enthalpies by 0.05 eV per atom and volumes by 1.5% on average. Its competing phases and elements may have used any of our builds. Put on one zero, their energies agreed within 0.13 meV per atom in nine of ten, but about one magnetic run in fifty ended in another state."}, "notes": ["A learned potential took the relaxation's first steps, and DFT finished it. No distortion of lower symmetry was looked for, except any that an order of spins or orbitals brings, so the crystal may be unstable against one.", "The values with spin–orbit coupling rest on a further run, with no atom moved and the spins started along c. All the others leave it out.", "The hull is built from a list of measured and predicted phases of these elements, in the same method. Most of those were relaxed by a learned potential and then loosely by DFT, which in a few left the potential's cell as it was.", "In our tests the cohesive energies of 22 transition metals missed by 0.4 eV per atom on average, and a compound carries its elements' errors in proportion.", "The states at the Fermi level are averaged over about 0.1 eV.", "A label such as Ti1 counts that element's sites, in the structure's order.", "The formation energy is relative to ω-Ti (lower in r²SCAN than its usual form), bcc Ta and tetragonal In.", "Our list of phases has no other structure of this formula, so none was compared.", "r²SCAN can give a metal moments that are too large, or that the real one lacks, and can choose the wrong order."], "caution": "Some of these results are doubtful; see the notes after them.", "structure": {"cell": {"a": 4.181, "b": 12.946, "c": 8.429}, "sites": [["Ti", "4k", 0, 0, 0.2387], ["Ti", "8n", 0, 0.3373, 0.2414], ["Ta", "2b", 0.5, 0, 0], ["In", "2c", 0.5, 0, 0.5], ["In", "4i", 0, 0.1625, 0], ["In", "4j", 0, 0.1674, 0.5]], "relaxed_in": "r²SCAN", "before_relaxation": {"source": "a calculated one from the Alexandria database", "space_group": "Cmmm", "cell": {"a": 4.378, "b": 13.302, "c": 7.796}, "sites": [["Ti", "4k", 0, 0, 0.2387], ["Ti", "8n", 0, 0.3363, 0.2411], ["Ta", "2b", 0.5, 0, 0], ["In", "2c", 0.5, 0, 0.5], ["In", "4i", 0, 0.1626, 0], ["In", "4j", 0, 0.1683, 0.5]]}}, "values": {"formation_energy_eV_per_atom": -0.195, "energy_above_hull_meV_per_atom": 41, "cohesive_energy_eV_per_atom": 4.2, "band_gap_eV": 0.0, "states_at_fermi_level_per_eV_per_atom": 0.52, "unenhanced_sommerfeld_coefficient_mJ_per_K2_per_mol_of_atoms": 1.22, "density_g_per_cm3": 7.59, "volume_Å3_per_atom": 19.01, "magnetic_order": "antiferromagnetic", "kind_of_order_is_decided_in_this_method": false, "net_moment_μB_per_formula_unit": 0.0, "formation_energy_with_spin_orbit_eV_per_atom": -0.199, "band_gap_with_spin_orbit_eV": 0.0, "states_at_fermi_level_with_spin_orbit_per_eV_per_atom": 0.53, "dimensions_of_bonding": 3, "is_polar": false, "nearest_neighbours_Å": {"Ti–Ta": 2.9, "Ti–In": 2.91, "In–In": 2.99}, "neighbours": {"Ti1": "2 Ta at 2.90 Å, 6 In (2 at 2.91, 2 at 3.04 and 2 at 3.09 Å) and 4 Ti at 2.97 Å [cuboctahedron]", "Ti2": "7 In at 2.92 to 3.10 Å, 1 Ta at 2.93 Å and 4 Ti (2 at 2.97 and 2 at 3.08 Å) [cuboctahedron]", "Ta": "8 Ti (4 at 2.90 and 4 at 2.93 Å) and 4 In at 2.97 Å [cuboctahedron]", "In1": "4 In at 3.01 Å and 8 Ti (4 at 3.03 and 4 at 3.04 Å) [cuboctahedron]", "In2": "8 Ti (2 at 2.91, 4 at 2.92 and 2 at 3.04 Å), 2 Ta at 2.97 Å and 2 In at 3.08 Å [cuboctahedron]", "In3": "4 In (2 at 2.99 and 2 at 3.01 Å) and 8 Ti (4 at 3.02, 2 at 3.09 and 2 at 3.10 Å) [cuboctahedron]"}, "lowest_mixture_of_other_formulas": [{"formula": "TiIn", "space_group": "P4/mmm", "share_of_atoms": 0.667, "formation_energy_eV_per_atom": -0.263, "structure_is_from": "the Materials Project"}, {"formula": "Ti2TaIn", "space_group": "P4/mmm", "share_of_atoms": 0.333, "formation_energy_eV_per_atom": -0.18, "structure_is_from": "OQMD"}], "energy_above_that_mixture_meV_per_atom": 41}, "notes_on_the_results": {"notes": ["The magnetic order is undecided, since the lowest states are too close to rank with confidence."]}, "run_times": {"relaxation_and_ground_state": ["The learned potential PET-MAD, first guess at the structure, which DFT may not use (12 atoms): 15 s on 4 vCPUs (AMD EPYC).", "r²SCAN single point, 2 runs (12 atoms): 27 s (240 k-points, light settings) and 39 s (48 k-points, spin-polarised) on 4 vCPUs (Intel Xeon).", "r²SCAN single point, 46 runs (spin-polarised): from 9 s (12 atoms, 225 k-points, light settings) to 2.2 min (12 atoms, 240 k-points, light settings) on 16 vCPUs, summing to 23 min.", "r²SCAN relaxation, 5 runs (spin-polarised): from 26 s to 88 s (both of those: 12 atoms, 162 k-points, 6 steps) on 16 vCPUs, summing to 4.2 min.", "r²SCAN single point with band energies (24 atoms, 192 k-points, bands at 112 k-points, spin-polarised): 3.0 min on 16 vCPUs (Intel Xeon).", "r²SCAN single point with density of states (24 atoms, 54 k-points, 432-point k-mesh for the density of states, spin-polarised): 33 s on 16 vCPUs (AMD EPYC).", "r²SCAN+SOC single point with density of states (24 atoms, 54 k-points, 432-point k-mesh for the density of states): 2.4 min on 16 vCPUs (AMD EPYC).", "Together these used 8.9 vCPU-hours."]}}